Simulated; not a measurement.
{"material": "amorphous Sr₀.₆Si₀.₄O₁.₄ on 4H-SiC", "family": "amorphous insulators on GaN and silicon carbide", "design": {"channel": "4H-SiC", "host": "Sr", "guest": "Si", "share": 0.4, "nitrogen": 0}, "what": "one periodic stack of amorphous Sr₀.₆Si₀.₄O₁.₄ and 4H-SiC(0001), with two interfaces", "formula": "Sr25C120H24O71Si137", "method": "Quenched from the melt with the learned potential PET-MAD, and partly relaxed in r²SCAN with the channel's inner planes held. The barriers use this stack's line-up, HSE06 edges for the channel, and dielectric-dependent PBE0 edges for the vibrating glass. The channel is two mirrored halves, whose backs are capped with hydrogen and face each other across a gap.", "check_against_measurements": {"summary": "Barriers for holes were compared with 18 photoemission values from three groups, mostly of simple oxides on GaN. A change of insulator within one group's values was 0.63 eV off, against 1.03 eV for predicting no change, but among the metal oxides alone it was hardly better than predicting no change. Barriers for electrons failed the same check (1.6 eV off, no better than no change), and oxynitrides, the interface's own dipole and the other properties are unchecked.", "properties": {"barrier for holes": {"bar": "missed, with an error in a change of 0.63 eV, where 0.5 was allowed and predicting no change gives 1.03", "least_change_taken_as_resolved": "0.65 eV"}}, "failed": {"barrier for electrons": "an error in a change of 1.63 eV, against a bar of 0.50 and 1.60 for predicting no change"}}, "known_limit": "Against 12 measured cases on GaN and SiC, ten of this method's conduction edges were within about 0.8 eV, as often high as low. MgO's was about 3 eV too low, and that of an oxide of Al and Ti 1.5 eV too high. So a change in the barrier for electrons between insulators was no better than predicting none.", "caveats": ["By our own rule, a cell is partly crystallised if its cations' strongest Bragg peak is over half a perfect crystal's. Glassy ones have 0.15 to 0.4 of it, and some lie between.", "The hybrid's gaps of these glasses can miss those of real films by about 2 eV either way. Silica's is 9.9 eV against a measured 8.9 (Afanas'ev and Stesmans, 2000), and MgO's barriers on GaN are 2.3 eV for holes and 0.1 for electrons, against a measured 1.2 and 2.8 (Supardan and colleagues, 2019)."], "quench_ps": 13.8, "partly_crystallised": false, "strongest_bragg_peak_of_the_cations": 0.204, "barriers_ev": {"electrons": 1.226, "holes": 2.008}, "r2scan_gap_at_one_k_point_ev": 1.618, "largest_force_left_ev_angstrom": 0.273, "structure_from_learned_potential": {"lattice_angstrom": [[9.228, 5.328, 0.0], [-9.228, 5.328, 0.0], [0.0, 0.0, 48.253]], "sites_fractional": [["Si", 0.0011, 0.5021, 0.5676], ["Si", 0.1644, 0.834, 0.5717], ["Si", 0.002, 0.0043, 0.5707], ["Si", 0.1644, 0.3361, 0.566], ["Si", 0.3381, 0.6746, 0.5685], ["Si", 0.3369, 0.1684, 0.5703], ["Si", 0.4999, 0.5004, 0.5671], ["Si", 0.6673, 0.8374, 0.5676], ["Si", 0.5002, 0.0023, 0.5659], ["Si", 0.6658, 0.3366, 0.5672], ["Si", 0.8302, 0.6664, 0.5669], ["Si", 0.8347, 0.171, 0.5672], ["C", 0.1683, 0.6694, 0.5563], ["C", 0.3309, 0.9997, 0.5558], ["C", 0.1691, 0.1695, 0.5559], ["C", 0.3344, 0.5044, 0.5558], ["C", 0.5016, 0.8361, 0.5537], ["C", 0.4999, 0.3346, 0.5543], ["C", 0.6655, 0.6695, 0.5546], ["C", 0.8346, 0.0032, 0.5557], ["C", 0.6675, 0.1708, 0.5549], ["C", 0.8344, 0.5017, 0.5547], ["C", 0.9989, 0.8347, 0.5564], ["C", 0.9989, 0.336, 0.5533], ["Si", 0.1671, 0.6677, 0.5164], ["Si", 0.3319, 0.9995, 0.5164], ["Si", 0.1671, 0.1665, 0.5164], ["Si", 0.3337, 0.501, 0.5159], ["Si", 0.5, 0.8334, 0.5152], ["Si", 0.4995, 0.333, 0.5156], ["Si", 0.6666, 0.6674, 0.5155], ["Si", 0.8339, 0.0005, 0.5162], ["Si", 0.6668, 0.1676, 0.5155], ["Si", 0.8337, 0.5003, 0.5155], ["Si", 0.0003, 0.8339, 0.5167], ["Si", 0.9996, 0.3336, 0.515], ["C", 0.1667, 0.5, 0.5028], ["C", 0.3333, 0.8333, 0.5028], ["C", 0.1667, 1.0, 0.5028], ["C", 0.3333, 0.3333, 0.5028], ["C", 0.5, 0.6667, 0.5028], ["C", 0.5, 0.1667, 0.5028], ["C", 0.6667, 0.5, 0.5028], ["C", 0.8333, 0.8333, 0.5028], ["C", 0.6667, 1.0, 0.5028], ["C", 0.8333, 0.3333, 0.5028], ["C", 0.0, 0.6667, 0.5028], ["C", 0.0, 0.1667, 0.5028], ["Si", 0.1667, 0.5, 0.4636], ["Si", 0.3333, 0.8333, 0.4636], ["Si", 0.1667, 1.0, 0.4636], ["Si", 0.3333, 0.3333, 0.4636], ["Si", 0.5, 0.6667, 0.4636], ["Si", 0.5, 0.1667, 0.4636], ["Si", 0.6667, 0.5, 0.4636], ["Si", 0.8333, 0.8333, 0.4636], ["Si", 0.6667, 1.0, 0.4636], ["Si", 0.8333, 0.3333, 0.4636], ["Si", 0.0, 0.6667, 0.4636], ["Si", 0.0, 0.1667, 0.4636], ["C", 0.1667, 0.6667, 0.4505], ["C", 0.3333, 0.0, 0.4505], ["C", 0.1667, 0.1667, 0.4505], ["C", 0.3333, 0.5, 0.4505], ["C", 0.5, 0.8333, 0.4505], ["C", 0.5, 0.3333, 0.4505], ["C", 0.6667, 0.6667, 0.4505], ["C", 0.8333, 0.0, 0.4505], ["C", 0.6667, 0.1667, 0.4505], ["C", 0.8333, 0.5, 0.4505], ["C", 0.0, 0.8333, 0.4505], ["C", 0.0, 0.3333, 0.4505], ["Si", 0.1667, 0.6667, 0.4114], ["Si", 0.3333, 0.0, 0.4114], ["Si", 0.1667, 0.1667, 0.4114], ["Si", 0.3333, 0.5, 0.4114], ["Si", 0.5, 0.8333, 0.4114], ["Si", 0.5, 0.3333, 0.4114], ["Si", 0.6667, 0.6667, 0.4114], ["Si", 0.8333, 0.0, 0.4114], ["Si", 0.6667, 0.1667, 0.4114], ["Si", 0.8333, 0.5, 0.4114], ["Si", 0.0, 0.8333, 0.4114], ["Si", 0.0, 0.3333, 0.4114], ["C", 1.0, 0.5, 0.3985], ["C", 0.1667, 0.8333, 0.3985], ["C", 0.0, 0.0, 0.3985], ["C", 0.1667, 0.3333, 0.3985], ["C", 0.3333, 0.6667, 0.3985], ["C", 0.3333, 0.1667, 0.3985], ["C", 0.5, 0.5, 0.3985], ["C", 0.6667, 0.8333, 0.3985], ["C", 0.5, 1.0, 0.3985], ["C", 0.6667, 0.3333, 0.3985], ["C", 0.8333, 0.6667, 0.3985], ["C", 0.8333, 0.1667, 0.3985], ["Si", 1.0, 0.5, 0.3592], ["Si", 0.1667, 0.8333, 0.3592], ["Si", 0.0, 0.0, 0.3592], ["Si", 0.1667, 0.3333, 0.3592], ["Si", 0.3333, 0.6667, 0.3592], ["Si", 0.3333, 0.1667, 0.3592], ["Si", 0.5, 0.5, 0.3592], ["Si", 0.6667, 0.8333, 0.3592], ["Si", 0.5, 1.0, 0.3592], ["Si", 0.6667, 0.3333, 0.3592], ["Si", 0.8333, 0.6667, 0.3592], ["Si", 0.8333, 0.1667, 0.3592], ["C", 0.1667, 0.6667, 0.3461], ["C", 0.3333, 0.0, 0.3461], ["C", 0.1667, 0.1667, 0.3461], ["C", 0.3333, 0.5, 0.3461], ["C", 0.5, 0.8333, 0.3461], ["C", 0.5, 0.3333, 0.3461], ["C", 0.6667, 0.6667, 0.3461], ["C", 0.8333, 0.0, 0.3461], ["C", 0.6667, 0.1667, 0.3461], ["C", 0.8333, 0.5, 0.3461], ["C", 0.0, 0.8333, 0.3461], ["C", 0.0, 0.3333, 0.3461], ["H", 0.1667, 0.6667, 0.324], ["H", 0.3333, 0.0, 0.324], ["H", 0.1667, 0.1667, 0.324], ["H", 0.3333, 0.5, 0.324], ["H", 0.5, 0.8333, 0.324], ["H", 0.5, 0.3333, 0.324], ["H", 0.6667, 0.6667, 0.324], ["H", 0.8333, 0.0, 0.324], ["H", 0.6667, 0.1667, 0.324], ["H", 0.8333, 0.5, 0.324], ["H", 0.0, 0.8333, 0.324], ["H", 0.0, 0.3333, 0.324], ["Si", 0.0016, 0.5027, 0.011], ["Si", 0.1639, 0.8285, 0.9982], ["Si", 0.0053, 0.0022, 0.9991], ["Si", 0.1641, 0.3329, 0.9993], ["Si", 0.3364, 0.6654, 0.9994], ["Si", 0.3341, 0.1705, 0.9973], ["Si", 0.5033, 0.5047, 0.0016], ["Si", 0.6731, 0.8421, 0.9985], ["Si", 0.499, 0.0008, 0.9973], ["Si", 0.6655, 0.337, 0.0012], ["Si", 0.836, 0.6736, 0.001], ["Si", 0.8326, 0.1823, 0.9993], ["C", 0.1709, 0.6685, 0.014], ["C", 0.3311, 0.9999, 0.0107], ["C", 0.1692, 0.1696, 0.0124], ["C", 0.3338, 0.4991, 0.0128], ["C", 0.5015, 0.8355, 0.0119], ["C", 0.5, 0.3358, 0.0133], ["C", 0.6699, 0.6724, 0.0134], ["C", 0.8382, 0.0109, 0.0116], ["C", 0.6623, 0.1692, 0.0128], ["C", 0.8334, 0.5038, 0.0137], ["C", 0.0016, 0.8341, 0.0131], ["C", 0.0018, 0.3361, 0.0149], ["Si", 0.169, 0.6684, 0.0533], ["Si", 0.3328, 0.0004, 0.0508], ["Si", 0.1676, 0.1671, 0.0515], ["Si", 0.3338, 0.4996, 0.0521], ["Si", 0.5007, 0.8341, 0.0513], ["Si", 0.4989, 0.3326, 0.0522], ["Si", 0.6674, 0.6686, 0.0523], ["Si", 0.834, 0.002, 0.0512], ["Si", 0.6648, 0.1658, 0.0519], ["Si", 0.8322, 0.5006, 0.0536], ["Si", 0.0005, 0.8342, 0.0521], ["Si", 0.0004, 0.3321, 0.0536], ["C", 0.1667, 0.5, 0.0651], ["C", 0.3333, 0.8333, 0.0651], ["C", 0.1667, 1.0, 0.0651], ["C", 0.3333, 0.3333, 0.0651], ["C", 0.5, 0.6667, 0.0651], ["C", 0.5, 0.1667, 0.0651], ["C", 0.6667, 0.5, 0.0651], ["C", 0.8333, 0.8333, 0.0651], ["C", 0.6667, 1.0, 0.0651], ["C", 0.8333, 0.3333, 0.0651], ["C", 0.0, 0.6667, 0.0651], ["C", 0.0, 0.1667, 0.0651], ["Si", 0.1667, 0.5, 0.1044], ["Si", 0.3333, 0.8333, 0.1044], ["Si", 0.1667, 1.0, 0.1044], ["Si", 0.3333, 0.3333, 0.1044], ["Si", 0.5, 0.6667, 0.1044], ["Si", 0.5, 0.1667, 0.1044], ["Si", 0.6667, 0.5, 0.1044], ["Si", 0.8333, 0.8333, 0.1044], ["Si", 0.6667, 1.0, 0.1044], ["Si", 0.8333, 0.3333, 0.1044], ["Si", 0.0, 0.6667, 0.1044], ["Si", 0.0, 0.1667, 0.1044], ["C", 0.1667, 0.6667, 0.1174], ["C", 0.3333, 0.0, 0.1174], ["C", 0.1667, 0.1667, 0.1174], ["C", 0.3333, 0.5, 0.1174], ["C", 0.5, 0.8333, 0.1174], ["C", 0.5, 0.3333, 0.1174], ["C", 0.6667, 0.6667, 0.1174], ["C", 0.8333, 0.0, 0.1174], ["C", 0.6667, 0.1667, 0.1174], ["C", 0.8333, 0.5, 0.1174], ["C", 0.0, 0.8333, 0.1174], ["C", 0.0, 0.3333, 0.1174], ["Si", 0.1667, 0.6667, 0.1566], ["Si", 0.3333, 0.0, 0.1566], ["Si", 0.1667, 0.1667, 0.1566], ["Si", 0.3333, 0.5, 0.1566], ["Si", 0.5, 0.8333, 0.1566], ["Si", 0.5, 0.3333, 0.1566], ["Si", 0.6667, 0.6667, 0.1566], ["Si", 0.8333, 0.0, 0.1566], ["Si", 0.6667, 0.1667, 0.1566], ["Si", 0.8333, 0.5, 0.1566], ["Si", 0.0, 0.8333, 0.1566], ["Si", 0.0, 0.3333, 0.1566], ["C", 1.0, 0.5, 0.1695], ["C", 0.1667, 0.8333, 0.1695], ["C", 0.0, 0.0, 0.1695], ["C", 0.1667, 0.3333, 0.1695], ["C", 0.3333, 0.6667, 0.1695], ["C", 0.3333, 0.1667, 0.1695], ["C", 0.5, 0.5, 0.1695], ["C", 0.6667, 0.8333, 0.1695], ["C", 0.5, 1.0, 0.1695], ["C", 0.6667, 0.3333, 0.1695], ["C", 0.8333, 0.6667, 0.1695], ["C", 0.8333, 0.1667, 0.1695], ["Si", 1.0, 0.5, 0.2087], ["Si", 0.1667, 0.8333, 0.2087], ["Si", 0.0, 0.0, 0.2087], ["Si", 0.1667, 0.3333, 0.2087], ["Si", 0.3333, 0.6667, 0.2087], ["Si", 0.3333, 0.1667, 0.2087], ["Si", 0.5, 0.5, 0.2087], ["Si", 0.6667, 0.8333, 0.2087], ["Si", 0.5, 1.0, 0.2087], ["Si", 0.6667, 0.3333, 0.2087], ["Si", 0.8333, 0.6667, 0.2087], ["Si", 0.8333, 0.1667, 0.2087], ["C", 0.1667, 0.6667, 0.2218], ["C", 0.3333, 0.0, 0.2218], ["C", 0.1667, 0.1667, 0.2218], ["C", 0.3333, 0.5, 0.2218], ["C", 0.5, 0.8333, 0.2218], ["C", 0.5, 0.3333, 0.2218], ["C", 0.6667, 0.6667, 0.2218], ["C", 0.8333, 0.0, 0.2218], ["C", 0.6667, 0.1667, 0.2218], ["C", 0.8333, 0.5, 0.2218], ["C", 0.0, 0.8333, 0.2218], ["C", 0.0, 0.3333, 0.2218], ["H", 0.1667, 0.6667, 0.244], ["H", 0.3333, 0.0, 0.244], ["H", 0.1667, 0.1667, 0.244], ["H", 0.3333, 0.5, 0.244], ["H", 0.5, 0.8333, 0.244], ["H", 0.5, 0.3333, 0.244], ["H", 0.6667, 0.6667, 0.244], ["H", 0.8333, 0.0, 0.244], ["H", 0.6667, 0.1667, 0.244], ["H", 0.8333, 0.5, 0.244], ["H", 0.0, 0.8333, 0.244], ["H", 0.0, 0.3333, 0.244], ["Sr", 0.6192, 0.6272, 0.8789], ["Sr", 0.1258, 0.3019, 0.8656], ["O", 0.6631, 0.3531, 0.6016], ["O", 0.2662, 0.9361, 0.6877], ["Sr", 0.5236, 0.1903, 0.9325], ["O", 0.5139, 0.4973, 0.6012], ["O", 0.6482, 0.0387, 0.7138], ["O", 0.1083, 0.9506, 0.8026], ["Sr", 0.3146, 0.3657, 0.9328], ["Sr", 0.1958, 0.2122, 0.6334], ["Sr", 0.2175, 0.9537, 0.846], ["O", 0.8715, 0.2823, 0.7235], ["Sr", 0.0328, 0.772, 0.7148], ["Si", 0.4618, 0.6381, 0.766], ["Si", 0.7027, 0.209, 0.7138], ["O", 0.0148, 0.9893, 0.9662], ["O", 0.9182, 0.6946, 0.826], ["O", 0.2072, 0.4978, 0.9084], ["Sr", 0.6828, 0.4697, 0.8008], ["O", 0.8911, 0.7147, 0.7727], ["O", 0.6164, 0.2612, 0.7357], ["O", 0.6856, 0.8484, 0.9653], ["O", 0.3094, 0.2155, 0.8435], ["O", 0.4637, 0.1696, 0.8823], ["Si", 0.7729, 0.7057, 0.7481], ["O", 0.8761, 0.7985, 0.8886], ["O", 0.7514, 0.0658, 0.8195], ["O", 0.0938, 0.6661, 0.9025], ["O", 0.033, 0.2822, 0.8155], ["O", 0.5071, 0.0064, 0.9637], ["Sr", 0.4965, 0.8119, 0.9353], ["O", 0.3607, 0.2074, 0.6707], ["Si", 0.4462, 0.2958, 0.8652], ["O", 0.999, 0.4837, 0.6021], ["O", 0.4761, 0.7905, 0.7753], ["O", 0.6918, 0.275, 0.6841], ["O", 0.8506, 0.197, 0.6012], ["O", 0.5266, 0.5134, 0.9669], ["O", 0.6267, 0.8058, 0.8428], ["Si", 0.4576, 0.1989, 0.7509], ["O", 0.7693, 0.5902, 0.7263], ["Sr", 0.9621, 0.4455, 0.6825], ["Si", 0.2255, 0.0614, 0.6832], ["Si", 0.2178, 0.6324, 0.8891], ["O", 0.1409, 0.5603, 0.73], ["O", 0.005, 0.6731, 0.6706], ["O", 0.3548, 0.5119, 0.7871], ["Sr", 0.4095, 0.8635, 0.7172], ["O", 0.5159, 0.9962, 0.5998], ["O", 0.3672, 0.7069, 0.6027], ["Sr", 0.8851, 0.0758, 0.9422], ["Sr", 0.9062, 0.5317, 0.8618], ["O", 0.8576, 0.2783, 0.8564], ["O", 0.2917, 0.6272, 0.6851], ["Si", 0.6718, 0.5164, 0.9536], ["O", 0.8322, 0.8735, 0.8041], ["O", 0.1662, 0.5693, 0.8577], ["O", 0.62, 0.6411, 0.7658], ["Si", 0.7752, 0.929, 0.8291], ["Sr", 0.0121, 0.3816, 0.7657], ["Si", 0.996, 0.3372, 0.6141], ["Sr", 0.8932, 0.0619, 0.7091], ["O", 0.737, 0.9434, 0.9001], ["O", 0.3821, 0.7726, 0.8896], ["O", 0.3936, 0.3864, 0.8854], ["O", 0.8131, 0.3266, 0.8027], ["O", 0.1643, 0.0944, 0.7131], ["Sr", 0.2314, 0.2272, 0.7965], ["Sr", 0.5854, 0.0196, 0.8658], ["O", 0.5024, 0.8866, 0.6463], ["O", 0.0295, 0.0808, 0.9015], ["O", 0.1422, 0.7837, 0.966], ["O", 0.7978, 0.6363, 0.6008], ["O", 0.9024, 0.0053, 0.8532], ["O", 0.3529, 0.1738, 0.6033], ["Sr", 0.3737, 0.6947, 0.8244], ["O", 0.411, 0.9324, 0.8302], ["O", 0.3902, 0.2961, 0.7366], ["O", 0.1434, 0.3463, 0.5998], ["O", 0.8212, 0.6535, 0.9661], ["Si", 0.5161, 0.8555, 0.6149], ["O", 0.841, 0.2328, 0.9675], ["Sr", 0.5364, 0.0336, 0.789], ["O", 0.4814, 0.2464, 0.7831], ["Si", 0.8711, 0.2479, 0.8238], ["O", 0.3492, 0.1909, 0.9638], ["O", 0.6032, 0.4205, 0.8515], ["O", 0.6738, 0.373, 0.9672], ["Si", 0.2631, 0.5417, 0.7134], ["O", 0.6532, 0.4939, 0.9214], ["Si", 0.2231, 0.25, 0.7285], ["Sr", 0.0328, 0.8416, 0.9296], ["O", 0.1134, 0.2275, 0.7528], ["O", 0.8405, 0.8601, 0.7337], ["Si", 0.8838, 0.9542, 0.8861], ["O", 0.4119, 0.6125, 0.7327], ["O", 0.0766, 0.011, 0.666], ["O", 0.1402, 0.3317, 0.9663], ["O", 0.0164, 0.3283, 0.6462], ["Si", 0.6537, 0.4937, 0.6148], ["Sr", 0.5803, 0.43, 0.6943], ["Sr", 0.9528, 0.8055, 0.6359], ["O", 0.3229, 0.6482, 0.9663], ["Si", 0.9485, 0.8132, 0.8018], ["O", 0.6511, 0.8409, 0.602], ["Sr", 0.2291, 0.7335, 0.6471], ["Sr", 0.53, 0.1561, 0.6411], ["O", 0.6548, 0.4924, 0.6471], ["Sr", 0.0801, 0.5235, 0.9473], ["O", 0.0056, 0.0105, 0.6037], ["O", 0.3737, 0.0269, 0.7482], ["O", 0.2262, 0.3723, 0.7073], ["O", 0.1541, 0.8225, 0.6048]]}, "structure_after_r2scan": {"lattice_angstrom": [[9.228, 5.328, 0.0], [-9.228, 5.328, 0.0], [0.0, 0.0, 48.253]], "sites_fractional": [["Si", 0.9996, 0.5011, 0.5666], ["Si", 0.1639, 0.8305, 0.5713], ["Si", 0.0002, 0.0009, 0.5707], ["Si", 0.1619, 0.3344, 0.5664], ["Si", 0.3362, 0.6708, 0.5675], ["Si", 0.335, 0.1661, 0.57], ["Si", 0.4993, 0.4977, 0.5676], ["Si", 0.6655, 0.8352, 0.5678], ["Si", 0.4984, 0.9991, 0.5662], ["Si", 0.6642, 0.3333, 0.5668], ["Si", 0.8283, 0.6633, 0.5676], ["Si", 0.8333, 0.169, 0.5674], ["C", 0.1674, 0.6672, 0.5556], ["C", 0.3302, 0.9978, 0.5559], ["C", 0.1672, 0.168, 0.5562], ["C", 0.3333, 0.501, 0.5559], ["C", 0.5005, 0.8341, 0.5536], ["C", 0.4985, 0.3324, 0.5543], ["C", 0.6645, 0.6677, 0.5551], ["C", 0.8332, 0.0012, 0.556], ["C", 0.6657, 0.1674, 0.5551], ["C", 0.8325, 0.4998, 0.5546], ["C", 0.9975, 0.8317, 0.5567], ["C", 0.9973, 0.3341, 0.5533], ["Si", 0.167, 0.6673, 0.5161], ["Si", 0.3319, 0.9992, 0.5165], ["Si", 0.1669, 0.1665, 0.5166], ["Si", 0.3336, 0.5001, 0.5159], ["Si", 0.4999, 0.8333, 0.5152], ["Si", 0.4992, 0.3327, 0.5157], ["Si", 0.6665, 0.6672, 0.5158], ["Si", 0.8336, 0.0001, 0.5163], ["Si", 0.6665, 0.1669, 0.5156], ["Si", 0.8333, 0.5001, 0.5155], ["Si", 0.9997, 0.8331, 0.5168], ["Si", 0.9993, 0.3331, 0.515], ["C", 0.1667, 0.5, 0.5028], ["C", 0.3333, 0.8333, 0.5028], ["C", 0.1667, 1.0, 0.5028], ["C", 0.3333, 0.3333, 0.5028], ["C", 0.5, 0.6667, 0.5028], ["C", 0.5, 0.1667, 0.5028], ["C", 0.6667, 0.5, 0.5028], ["C", 0.8333, 0.8333, 0.5028], ["C", 0.6667, 1.0, 0.5028], ["C", 0.8333, 0.3333, 0.5028], ["C", 0.0, 0.6667, 0.5028], ["C", 0.0, 0.1667, 0.5028], ["Si", 0.1667, 0.5, 0.4636], ["Si", 0.3333, 0.8333, 0.4636], ["Si", 0.1667, 1.0, 0.4636], ["Si", 0.3333, 0.3333, 0.4636], ["Si", 0.5, 0.6667, 0.4636], ["Si", 0.5, 0.1667, 0.4636], ["Si", 0.6667, 0.5, 0.4636], ["Si", 0.8333, 0.8333, 0.4636], ["Si", 0.6667, 1.0, 0.4636], ["Si", 0.8333, 0.3333, 0.4636], ["Si", 0.0, 0.6667, 0.4636], ["Si", 0.0, 0.1667, 0.4636], ["C", 0.1667, 0.6667, 0.4505], ["C", 0.3333, 0.0, 0.4505], ["C", 0.1667, 0.1667, 0.4505], ["C", 0.3333, 0.5, 0.4505], ["C", 0.5, 0.8333, 0.4505], ["C", 0.5, 0.3333, 0.4505], ["C", 0.6667, 0.6667, 0.4505], ["C", 0.8333, 0.0, 0.4505], ["C", 0.6667, 0.1667, 0.4505], ["C", 0.8333, 0.5, 0.4505], ["C", 0.0, 0.8333, 0.4505], ["C", 0.0, 0.3333, 0.4505], ["Si", 0.1667, 0.6667, 0.4114], ["Si", 0.3333, 0.0, 0.4114], ["Si", 0.1667, 0.1667, 0.4114], ["Si", 0.3333, 0.5, 0.4114], ["Si", 0.5, 0.8333, 0.4114], ["Si", 0.5, 0.3333, 0.4114], ["Si", 0.6667, 0.6667, 0.4114], ["Si", 0.8333, 0.0, 0.4114], ["Si", 0.6667, 0.1667, 0.4114], ["Si", 0.8333, 0.5, 0.4114], ["Si", 0.0, 0.8333, 0.4114], ["Si", 0.0, 0.3333, 0.4114], ["C", 1.0, 0.5, 0.3985], ["C", 0.1667, 0.8333, 0.3985], ["C", 0.0, 0.0, 0.3985], ["C", 0.1667, 0.3333, 0.3985], ["C", 0.3333, 0.6667, 0.3985], ["C", 0.3333, 0.1667, 0.3985], ["C", 0.5, 0.5, 0.3985], ["C", 0.6667, 0.8333, 0.3985], ["C", 0.5, 1.0, 0.3985], ["C", 0.6667, 0.3333, 0.3985], ["C", 0.8333, 0.6667, 0.3985], ["C", 0.8333, 0.1667, 0.3985], ["Si", 1.0, 0.5, 0.3592], ["Si", 0.1667, 0.8333, 0.3592], ["Si", 0.0, 0.0, 0.3592], ["Si", 0.1667, 0.3333, 0.3592], ["Si", 0.3333, 0.6667, 0.3592], ["Si", 0.3333, 0.1667, 0.3592], ["Si", 0.5, 0.5, 0.3592], ["Si", 0.6667, 0.8333, 0.3592], ["Si", 0.5, 1.0, 0.3592], ["Si", 0.6667, 0.3333, 0.3592], ["Si", 0.8333, 0.6667, 0.3592], ["Si", 0.8333, 0.1667, 0.3592], ["C", 0.1667, 0.6667, 0.3461], ["C", 0.3333, 0.0, 0.3461], ["C", 0.1667, 0.1667, 0.3461], ["C", 0.3333, 0.5, 0.3461], ["C", 0.5, 0.8333, 0.3461], ["C", 0.5, 0.3333, 0.3461], ["C", 0.6667, 0.6667, 0.3461], ["C", 0.8333, 0.0, 0.3461], ["C", 0.6667, 0.1667, 0.3461], ["C", 0.8333, 0.5, 0.3461], ["C", 0.0, 0.8333, 0.3461], ["C", 0.0, 0.3333, 0.3461], ["H", 0.1667, 0.6667, 0.324], ["H", 0.3333, 0.0, 0.324], ["H", 0.1667, 0.1667, 0.324], ["H", 0.3333, 0.5, 0.324], ["H", 0.5, 0.8333, 0.324], ["H", 0.5, 0.3333, 0.324], ["H", 0.6667, 0.6667, 0.324], ["H", 0.8333, 0.0, 0.324], ["H", 0.6667, 0.1667, 0.324], ["H", 0.8333, 0.5, 0.324], ["H", 0.0, 0.8333, 0.324], ["H", 0.0, 0.3333, 0.324], ["Si", 0.0011, 0.5006, 0.0103], ["Si", 0.1635, 0.8258, 0.9979], ["Si", 0.0041, 0.9992, 0.9986], ["Si", 0.165, 0.3305, 0.9993], ["Si", 0.3357, 0.6627, 0.9993], ["Si", 0.3335, 0.1669, 0.9974], ["Si", 0.5029, 0.5017, 0.0015], ["Si", 0.6705, 0.8379, 0.9981], ["Si", 0.4987, 0.9971, 0.9972], ["Si", 0.6644, 0.3325, 0.0015], ["Si", 0.8343, 0.6694, 0.0005], ["Si", 0.833, 0.1799, 0.999], ["C", 0.1702, 0.6663, 0.0138], ["C", 0.3312, 0.9973, 0.0107], ["C", 0.1681, 0.1663, 0.0123], ["C", 0.3341, 0.4971, 0.0128], ["C", 0.5006, 0.8327, 0.0119], ["C", 0.4994, 0.3331, 0.0134], ["C", 0.6692, 0.6698, 0.0131], ["C", 0.837, 0.0075, 0.0111], ["C", 0.6625, 0.1659, 0.0127], ["C", 0.8327, 0.5009, 0.0137], ["C", 0.0005, 0.8313, 0.0126], ["C", 0.0019, 0.3345, 0.0146], ["Si", 0.1687, 0.6678, 0.0532], ["Si", 0.3325, 0.9996, 0.0507], ["Si", 0.1675, 0.1665, 0.0514], ["Si", 0.3339, 0.4992, 0.0519], ["Si", 0.5004, 0.8334, 0.0512], ["Si", 0.4986, 0.3319, 0.0522], ["Si", 0.6674, 0.6683, 0.0521], ["Si", 0.8337, 0.0016, 0.0509], ["Si", 0.6646, 0.1651, 0.0518], ["Si", 0.8322, 0.5002, 0.0535], ["Si", 0.0001, 0.8336, 0.0517], ["Si", 0.0006, 0.3322, 0.0535], ["C", 0.1667, 0.5, 0.0651], ["C", 0.3333, 0.8333, 0.0651], ["C", 0.1667, 1.0, 0.0651], ["C", 0.3333, 0.3333, 0.0651], ["C", 0.5, 0.6667, 0.0651], ["C", 0.5, 0.1667, 0.0651], ["C", 0.6667, 0.5, 0.0651], ["C", 0.8333, 0.8333, 0.0651], ["C", 0.6667, 1.0, 0.0651], ["C", 0.8333, 0.3333, 0.0651], ["C", 0.0, 0.6667, 0.0651], ["C", 0.0, 0.1667, 0.0651], ["Si", 0.1667, 0.5, 0.1044], ["Si", 0.3333, 0.8333, 0.1044], ["Si", 0.1667, 1.0, 0.1044], ["Si", 0.3333, 0.3333, 0.1044], ["Si", 0.5, 0.6667, 0.1044], ["Si", 0.5, 0.1667, 0.1044], ["Si", 0.6667, 0.5, 0.1044], ["Si", 0.8333, 0.8333, 0.1044], ["Si", 0.6667, 1.0, 0.1044], ["Si", 0.8333, 0.3333, 0.1044], ["Si", 0.0, 0.6667, 0.1044], ["Si", 0.0, 0.1667, 0.1044], ["C", 0.1667, 0.6667, 0.1174], ["C", 0.3333, 0.0, 0.1174], ["C", 0.1667, 0.1667, 0.1174], ["C", 0.3333, 0.5, 0.1174], ["C", 0.5, 0.8333, 0.1174], ["C", 0.5, 0.3333, 0.1174], ["C", 0.6667, 0.6667, 0.1174], ["C", 0.8333, 0.0, 0.1174], ["C", 0.6667, 0.1667, 0.1174], ["C", 0.8333, 0.5, 0.1174], ["C", 0.0, 0.8333, 0.1174], ["C", 0.0, 0.3333, 0.1174], ["Si", 0.1667, 0.6667, 0.1566], ["Si", 0.3333, 0.0, 0.1566], ["Si", 0.1667, 0.1667, 0.1566], ["Si", 0.3333, 0.5, 0.1566], ["Si", 0.5, 0.8333, 0.1566], ["Si", 0.5, 0.3333, 0.1566], ["Si", 0.6667, 0.6667, 0.1566], ["Si", 0.8333, 0.0, 0.1566], ["Si", 0.6667, 0.1667, 0.1566], ["Si", 0.8333, 0.5, 0.1566], ["Si", 0.0, 0.8333, 0.1566], ["Si", 0.0, 0.3333, 0.1566], ["C", 1.0, 0.5, 0.1695], ["C", 0.1667, 0.8333, 0.1695], ["C", 0.0, 0.0, 0.1695], ["C", 0.1667, 0.3333, 0.1695], ["C", 0.3333, 0.6667, 0.1695], ["C", 0.3333, 0.1667, 0.1695], ["C", 0.5, 0.5, 0.1695], ["C", 0.6667, 0.8333, 0.1695], ["C", 0.5, 1.0, 0.1695], ["C", 0.6667, 0.3333, 0.1695], ["C", 0.8333, 0.6667, 0.1695], ["C", 0.8333, 0.1667, 0.1695], ["Si", 1.0, 0.5, 0.2087], ["Si", 0.1667, 0.8333, 0.2087], ["Si", 0.0, 0.0, 0.2087], ["Si", 0.1667, 0.3333, 0.2087], ["Si", 0.3333, 0.6667, 0.2087], ["Si", 0.3333, 0.1667, 0.2087], ["Si", 0.5, 0.5, 0.2087], ["Si", 0.6667, 0.8333, 0.2087], ["Si", 0.5, 1.0, 0.2087], ["Si", 0.6667, 0.3333, 0.2087], ["Si", 0.8333, 0.6667, 0.2087], ["Si", 0.8333, 0.1667, 0.2087], ["C", 0.1667, 0.6667, 0.2218], ["C", 0.3333, 0.0, 0.2218], ["C", 0.1667, 0.1667, 0.2218], ["C", 0.3333, 0.5, 0.2218], ["C", 0.5, 0.8333, 0.2218], ["C", 0.5, 0.3333, 0.2218], ["C", 0.6667, 0.6667, 0.2218], ["C", 0.8333, 0.0, 0.2218], ["C", 0.6667, 0.1667, 0.2218], ["C", 0.8333, 0.5, 0.2218], ["C", 0.0, 0.8333, 0.2218], ["C", 0.0, 0.3333, 0.2218], ["H", 0.1667, 0.6667, 0.244], ["H", 0.3333, 0.0, 0.244], ["H", 0.1667, 0.1667, 0.244], ["H", 0.3333, 0.5, 0.244], ["H", 0.5, 0.8333, 0.244], ["H", 0.5, 0.3333, 0.244], ["H", 0.6667, 0.6667, 0.244], ["H", 0.8333, 0.0, 0.244], ["H", 0.6667, 0.1667, 0.244], ["H", 0.8333, 0.5, 0.244], ["H", 0.0, 0.8333, 0.244], ["H", 0.0, 0.3333, 0.244], ["Sr", 0.6275, 0.5691, 0.8747], ["Sr", 0.1232, 0.2547, 0.8659], ["O", 0.6605, 0.3454, 0.6013], ["O", 0.274, 0.9367, 0.681], ["Sr", 0.5152, 0.1744, 0.9325], ["O", 0.5142, 0.4917, 0.6018], ["O", 0.6479, 0.0023, 0.7253], ["O", 0.0862, 0.8593, 0.806], ["Sr", 0.3201, 0.3594, 0.9334], ["Sr", 0.1894, 0.2091, 0.6325], ["Sr", 0.2255, 0.8894, 0.8483], ["O", 0.8704, 0.2546, 0.7288], ["Sr", 0.0716, 0.7686, 0.7163], ["Si", 0.4689, 0.5993, 0.7625], ["Si", 0.6977, 0.173, 0.7224], ["O", 0.0111, 0.9854, 0.9655], ["O", 0.8648, 0.6177, 0.8296], ["O", 0.2192, 0.4891, 0.908], ["Sr", 0.6571, 0.3844, 0.7988], ["O", 0.8667, 0.6344, 0.7761], ["O", 0.612, 0.2142, 0.7468], ["O", 0.6779, 0.8408, 0.9649], ["O", 0.2824, 0.1486, 0.8448], ["O", 0.4457, 0.1111, 0.8823], ["Si", 0.7782, 0.6385, 0.7475], ["O", 0.8449, 0.7669, 0.8938], ["O", 0.7463, 0.0137, 0.8174], ["O", 0.0696, 0.6222, 0.8999], ["O", 0.0309, 0.2281, 0.8156], ["O", 0.5064, 0.9987, 0.9635], ["Sr", 0.4899, 0.8011, 0.9338], ["O", 0.3542, 0.2084, 0.6701], ["Si", 0.4251, 0.2336, 0.8649], ["O", 0.9977, 0.4868, 0.6011], ["O", 0.5181, 0.7481, 0.7785], ["O", 0.6606, 0.2209, 0.6928], ["O", 0.8492, 0.1972, 0.6015], ["O", 0.526, 0.5069, 0.9667], ["O", 0.6148, 0.7526, 0.8429], ["Si", 0.4342, 0.1411, 0.7517], ["O", 0.7914, 0.5353, 0.7247], ["Sr", 0.9289, 0.4275, 0.6885], ["Si", 0.222, 0.0545, 0.6808], ["Si", 0.2081, 0.608, 0.8877], ["O", 0.1433, 0.5416, 0.7287], ["O", 0.0128, 0.6616, 0.6717], ["O", 0.3337, 0.4714, 0.7793], ["Sr", 0.4327, 0.8578, 0.7], ["O", 0.51, 0.9875, 0.6004], ["O", 0.3632, 0.6973, 0.6018], ["Sr", 0.872, 0.0612, 0.9418], ["Sr", 0.8987, 0.4665, 0.8609], ["O", 0.8528, 0.221, 0.8556], ["O", 0.2935, 0.5982, 0.683], ["Si", 0.6676, 0.5032, 0.9535], ["O", 0.8238, 0.8195, 0.8042], ["O", 0.1627, 0.5371, 0.8565], ["O", 0.6081, 0.5674, 0.7588], ["Si", 0.7621, 0.8749, 0.8288], ["Sr", 0.0437, 0.3669, 0.7675], ["Si", 0.9903, 0.3407, 0.6143], ["Sr", 0.889, 0.0214, 0.7212], ["O", 0.7223, 0.9326, 0.8992], ["O", 0.3566, 0.7652, 0.8878], ["O", 0.3845, 0.3332, 0.8852], ["O", 0.817, 0.2797, 0.8026], ["O", 0.1604, 0.0705, 0.712], ["Sr", 0.1842, 0.1237, 0.7982], ["Sr", 0.5775, 0.9809, 0.8636], ["O", 0.4864, 0.8637, 0.6469], ["O", 0.011, 0.0515, 0.9011], ["O", 0.1429, 0.7807, 0.9657], ["O", 0.7961, 0.6299, 0.6019], ["O", 0.8858, 0.9529, 0.8532], ["O", 0.3479, 0.1689, 0.6033], ["Sr", 0.3724, 0.6465, 0.8214], ["O", 0.4126, 0.8837, 0.8256], ["O", 0.3895, 0.2549, 0.7365], ["O", 0.1378, 0.3467, 0.6003], ["O", 0.8166, 0.6436, 0.9654], ["Si", 0.5074, 0.8446, 0.615], ["O", 0.844, 0.2297, 0.967], ["Sr", 0.5416, 0.9772, 0.783], ["O", 0.4266, 0.163, 0.7846], ["Si", 0.8679, 0.1927, 0.823], ["O", 0.347, 0.1835, 0.9639], ["O", 0.5787, 0.3467, 0.8492], ["O", 0.6701, 0.362, 0.9673], ["Si", 0.2687, 0.5262, 0.7128], ["O", 0.6402, 0.4685, 0.9215], ["Si", 0.2247, 0.2219, 0.7295], ["Sr", 0.0282, 0.8335, 0.93], ["O", 0.1065, 0.1796, 0.7535], ["O", 0.8586, 0.8011, 0.7358], ["Si", 0.8614, 0.9227, 0.8871], ["O", 0.4256, 0.612, 0.7297], ["O", 0.0749, 0.0095, 0.6639], ["O", 0.1445, 0.3294, 0.9662], ["O", 0.0124, 0.3534, 0.6466], ["Si", 0.6523, 0.4841, 0.6154], ["Sr", 0.5694, 0.4041, 0.6954], ["Sr", 0.9663, 0.8008, 0.636], ["O", 0.3216, 0.6447, 0.9661], ["Si", 0.9195, 0.7359, 0.8048], ["O", 0.6461, 0.8372, 0.6022], ["Sr", 0.1955, 0.6639, 0.6427], ["Sr", 0.5034, 0.1391, 0.6397], ["O", 0.6495, 0.4673, 0.6478], ["Sr", 0.0809, 0.5107, 0.9471], ["O", 0.0035, 0.0043, 0.6037], ["O", 0.3547, 0.977, 0.7414], ["O", 0.2351, 0.3549, 0.7112], ["O", 0.1559, 0.8138, 0.6044]]}, "definitions": "The barrier for holes is the channel's valence edge less the insulator's, and that for electrons is the insulator's conduction edge less the channel's. By our own rule, the glass's valence edge passes over one filled level for every 20 anions, which in oxides usually puts it 0.2 to 0.7 eV under the highest, and with nitrogen can put it further. Its conduction edge passes over up to as many empty levels that are spread over fewer than ten atoms.", "run_times": ["r²SCAN and HSE06 on the channel's crystal (8 atoms): 8 s on 16 vCPUs (Intel Xeon).", "melt, quench and vibrations of the glass with PET-MAD, 6 runs (108 atoms): 1,565 to 3,192 s each on 4 vCPUs (AMD EPYC).", "r²SCAN relaxation of the glass in the DFT code, 6 runs (108 atoms): 127 to 496 s each on 16 vCPUs (AMD EPYC, Intel Xeon).", "levels of the glass in the DFT code, once with HSE06 and twice with dielectric-dependent PBE0, 6 runs (108 atoms): 203 to 370 s each on 16 vCPUs (AMD EPYC, Intel Xeon).", "melt and quench of the insulator on the channel with PET-MAD, 10 runs (281 atoms): 1,185 to 1,636 s each on 16 vCPUs (AMD EPYC).", "r²SCAN relaxation of the stack in the DFT code, 10 runs (377 atoms): 220 to 976 s each on 16 vCPUs (Intel Xeon)."]}